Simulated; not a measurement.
{"series": "Cd through openings in monolayer 1T-PtSe₂", "what_changes": "the opening", "about": "These values are gathered from the members' own records, and the series may have further members that aren't given here. A pair of members is compared in the methods that have both. The methods disagree on it if two put it in opposite orders, each by more than any stated margin, and it's otherwise too close to tell if one is within that margin. Signs are counted likewise. A percentage is null where the mean size is within the margin. Agreement between methods doesn't show that they're right.", "quantities": [{"quantity": "the barrier for one neutral atom to pass through, from where it lands on the upper face (0 where it falls into the opening; a low one can hide a deep trap, as it leaves out the energy to get away), in eV", "methods_and_checks": ["Plane-wave PAW DFT in our DFT code, on a neutral, free-standing sheet. r²SCAN+rVV10 (in TaS₂ and NbS₂, rev-vdW-DF2) relaxed the minima and paths, which the learned potential PET-MAD-S 1.6 proposed, and the other functionals are single points at its structures. The barriers are unchecked, as we found no measured one for a metal's passage through a known opening. Against related measurements, mostly on supported sheets or bulk crystals, r²SCAN+rVV10 missed two of our marks. Taking a top under the free atom's energy plus 0.3 eV as passable, it gave 4 of 5 reported outcomes (3 of them inferred with DFT's help), but not the only one that was blocked, Au at bilayer silica. For K on graphene it gave a binding 46% (0.46 eV) stronger, and a height just over 7% lower, than those on graphite, against marks of 25% and 7%. It met our marks on 6 bond lengths in graphene's holes (1.2% off on average; 4 are EXAFS fits of N-doped carbon powders) and on adatoms' sites and magnetism (5 of 6 right, but not Co's site). The search can miss a lower path or minimum. A second one, with other random starts and twice the effort, moved 5 of 58 random cases' barriers by over 0.1 eV: one down by 0.4 eV (53%), and four up by 8 to 14%. Another learned potential led DFT to a barrier over 0.1 eV lower in 2 of 27 (by 4 to 5%), and to such a deeper minimum in 1 of 28 (by 7% of its binding). Cells about twice as large moved 10 barriers by 0.05 eV on average (1.5% of their mean, but 45% of the smallest), and their binding energies by up to 7%, though the cases that depend most on the k-mesh weren't among them. In 4 cases VASP, on the same structures, differed by up to 0.02 eV in the barrier (at most 8%) and up to 0.13 eV in the binding energy (29% of that one)."], "members": [{"member": "no defect", "note": "The finer k-mesh moved r²SCAN+rVV10's binding energy from 0.58 to 0.29 eV, so it probably depends on the cell's size too.", "r²SCAN+rVV10": 2.11, "HSE06+rVV10": 2.39, "rev-vdW-DF2": 2.1, "RPBE": 1.9}, {"member": "one Pt vacancy", "note": "A trap lies on the path, out of which the atom has to climb about 2.0 eV in r²SCAN+rVV10, more than the barrier from above. On the way from below the atom meets a trap, out of which it has to climb about 2.0 eV in r²SCAN+rVV10, more than the barrier from that side. A negative barrier means that those single points put the top's structure under the landing's, so that they show no barrier at that structure. In r²SCAN+rVV10 the opening holds the atom 2.9 eV more tightly than the perfect sheet does, so getting away costs more than passing. The finer k-mesh moved r²SCAN+rVV10's binding energy from 2.87 to 3.19 eV, so it probably depends on the cell's size too. The finer k-mesh moved r²SCAN+rVV10's barrier from 0.25 to -0.19 eV, so it probably depends on the cell's size too.", "r²SCAN+rVV10": -0.19, "HSE06+rVV10": -0.16, "rev-vdW-DF2": 0.23, "RPBE": 0.35}, {"member": "one Se vacancy in the upper face", "note": "In r²SCAN+rVV10 the cell's moment is 2 μB at the upper landing and 0 at the top, so the barrier assumes that the spin changes freely on the way.", "r²SCAN+rVV10": 1.98, "HSE06+rVV10": 2.15, "rev-vdW-DF2": 1.74, "RPBE": 1.55}, {"member": "two Se vacancies, one in each face and as close as they can be", "note": "In r²SCAN+rVV10 the opening holds the atom 1.5 eV more tightly than the perfect sheet does, so getting away costs more than passing.", "r²SCAN+rVV10": 0.97, "HSE06+rVV10": 0.99, "rev-vdW-DF2": 0.98, "RPBE": 1.04}], "agreement": {"margin": 0.1, "all methods": {"on_each_member's_sign": {"agree": 3, "disagree": 1}, "on_each_pair's_order": {"agree": 6, "disagree": 0}}, "HSE06+rVV10 against r²SCAN+rVV10": {"on_each_member's_sign": {"agree": 4, "disagree": 0}, "on_each_pair's_order": {"agree": 6, "disagree": 0}, "mean_difference": 0.125, "mean_absolute_difference_as_percent_of_the_mean_size": 9.5, "mean_absolute_difference_in_changes_between_members_as_percent_of_their_mean_size": 11.6}, "rev-vdW-DF2 against r²SCAN+rVV10": {"on_each_member's_sign": {"agree": 3, "disagree": 1}, "on_each_pair's_order": {"agree": 6, "disagree": 0}, "mean_difference": 0.045, "mean_absolute_difference_as_percent_of_the_mean_size": 13.0, "mean_absolute_difference_in_changes_between_members_as_percent_of_their_mean_size": 25.3}, "RPBE against r²SCAN+rVV10": {"on_each_member's_sign": {"agree": 3, "disagree": 1}, "on_each_pair's_order": {"agree": 6, "disagree": 0}, "mean_difference": -0.0075, "mean_absolute_difference_as_percent_of_the_mean_size": 23.8, "mean_absolute_difference_in_changes_between_members_as_percent_of_their_mean_size": 40.3}}}, {"quantity": "the atom's binding energy in the deepest minimum that was found at the opening with the sheet's atoms in their places, from the free atom (positive where it binds), in eV", "methods_and_checks": ["Plane-wave PAW DFT in our DFT code, on a neutral, free-standing sheet. r²SCAN+rVV10 (in TaS₂ and NbS₂, rev-vdW-DF2) relaxed the minima and paths, which the learned potential PET-MAD-S 1.6 proposed, and the other functionals are single points at its structures. The barriers are unchecked, as we found no measured one for a metal's passage through a known opening. Against related measurements, mostly on supported sheets or bulk crystals, r²SCAN+rVV10 missed two of our marks. Taking a top under the free atom's energy plus 0.3 eV as passable, it gave 4 of 5 reported outcomes (3 of them inferred with DFT's help), but not the only one that was blocked, Au at bilayer silica. For K on graphene it gave a binding 46% (0.46 eV) stronger, and a height just over 7% lower, than those on graphite, against marks of 25% and 7%. It met our marks on 6 bond lengths in graphene's holes (1.2% off on average; 4 are EXAFS fits of N-doped carbon powders) and on adatoms' sites and magnetism (5 of 6 right, but not Co's site). The search can miss a lower path or minimum. A second one, with other random starts and twice the effort, moved 5 of 58 random cases' barriers by over 0.1 eV: one down by 0.4 eV (53%), and four up by 8 to 14%. Another learned potential led DFT to a barrier over 0.1 eV lower in 2 of 27 (by 4 to 5%), and to such a deeper minimum in 1 of 28 (by 7% of its binding). Cells about twice as large moved 10 barriers by 0.05 eV on average (1.5% of their mean, but 45% of the smallest), and their binding energies by up to 7%, though the cases that depend most on the k-mesh weren't among them. In 4 cases VASP, on the same structures, differed by up to 0.02 eV in the barrier (at most 8%) and up to 0.13 eV in the binding energy (29% of that one)."], "members": [{"member": "no defect", "note": "The finer k-mesh moved r²SCAN+rVV10's binding energy from 0.58 to 0.29 eV, so it probably depends on the cell's size too.", "r²SCAN+rVV10": 0.29, "HSE06+rVV10": 0.26, "rev-vdW-DF2": 0.08, "RPBE": -0.4}, {"member": "one Pt vacancy", "note": "The finer k-mesh moved r²SCAN+rVV10's binding energy from 2.87 to 3.19 eV, so it probably depends on the cell's size too. The finer k-mesh moved r²SCAN+rVV10's barrier from 0.25 to -0.19 eV, so it probably depends on the cell's size too.", "r²SCAN+rVV10": 3.19, "HSE06+rVV10": 3.15, "rev-vdW-DF2": 2.1, "RPBE": 1.38}, {"member": "one Se vacancy in the upper face", "r²SCAN+rVV10": 1.54, "HSE06+rVV10": 1.64, "rev-vdW-DF2": 0.82, "RPBE": 0.09}, {"member": "two Se vacancies, one in each face and as close as they can be", "r²SCAN+rVV10": 1.81, "HSE06+rVV10": 1.87, "rev-vdW-DF2": 1.15, "RPBE": 0.41}], "agreement": {"margin": 0.1, "all methods": {"on_each_member's_sign": {"agree": 2, "disagree": 1, "too_close_to_tell": 1}, "on_each_pair's_order": {"agree": 6, "disagree": 0}}, "HSE06+rVV10 against r²SCAN+rVV10": {"on_each_member's_sign": {"agree": 4, "disagree": 0}, "on_each_pair's_order": {"agree": 6, "disagree": 0}, "mean_difference": 0.0225, "mean_absolute_difference_as_percent_of_the_mean_size": 3.4, "mean_absolute_difference_in_changes_between_members_as_percent_of_their_mean_size": 5.7}, "rev-vdW-DF2 against r²SCAN+rVV10": {"on_each_member's_sign": {"agree": 3, "disagree": 0, "too_close_to_tell": 1}, "on_each_pair's_order": {"agree": 6, "disagree": 0}, "mean_difference": -0.67, "mean_absolute_difference_as_percent_of_the_mean_size": 39.2, "mean_absolute_difference_in_changes_between_members_as_percent_of_their_mean_size": 30.1}, "RPBE against r²SCAN+rVV10": {"on_each_member's_sign": {"agree": 2, "disagree": 1, "too_close_to_tell": 1}, "on_each_pair's_order": {"agree": 6, "disagree": 0}, "mean_difference": -1.34, "mean_absolute_difference_as_percent_of_the_mean_size": 78.3, "mean_absolute_difference_in_changes_between_members_as_percent_of_their_mean_size": 38.0}}}]}